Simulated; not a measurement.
{"material": "amorphous Pr₀.₆Al₀.₄O₁.₅ on GaN", "family": "amorphous insulators on GaN and silicon carbide", "design": {"channel": "GaN", "host": "Pr", "guest": "Al", "share": 0.4, "nitrogen": 0}, "what": "one periodic stack of amorphous Pr₀.₆Al₀.₄O₁.₅ and GaN(0001), with two interfaces", "formula": "Al17Ga120Pr25H18N120O72", "method": "Quenched from the melt with the learned potential PET-MAD, and partly relaxed in r²SCAN (our DFT code) with the channel's inner planes held. The barriers use this stack's line-up, HSE06 edges for the channel, and dielectric-dependent PBE0 edges for the vibrating glass. The channel is two mirrored halves, whose backs are capped with hydrogen and face each other across a gap.", "check_against_measurements": {"summary": "Barriers for holes were compared with 18 photoemission values from three groups, mostly of simple oxides on GaN. A change of insulator within one group's values was 0.63 eV off, against 1.03 eV for predicting no change, but among the metal oxides alone it was hardly better than predicting no change. Barriers for electrons failed the same check (1.6 eV off, no better than no change), and oxynitrides, the interface's own dipole and the other properties are unchecked.", "properties": {"barrier for holes": {"bar": "missed, with an error in a change of 0.63 eV, where 0.5 was allowed and predicting no change gives 1.03", "least_change_taken_as_resolved": "0.65 eV"}}, "failed": {"barrier for electrons": "an error in a change of 1.63 eV, against a bar of 0.50 and 1.60 for predicting no change"}}, "known_limit": "Against 12 measured cases on GaN and SiC, ten of this method's conduction edges were within about 0.8 eV, as often high as low. MgO's was about 3 eV too low, and that of an oxide of Al and Ti 1.5 eV too high. So a change in the barrier for electrons between insulators was no better than predicting none. Where our DFT code holds a lanthanide's 4f shell in the core, it uses pslibrary's PAW files with an added f projector. That projector was set by agreement with VASP, so a repeat in VASP isn't wholly independent.", "caveats": ["The learned potential treated Pr as La. DFT has Pr with its 4f shell in the core, so the edges leave out any 4f levels.", "By our own rule, a cell is partly crystallised if its cations' strongest Bragg peak is over half a perfect crystal's. Glassy ones have 0.15 to 0.4 of it, and some lie between.", "The hybrid's gaps of these glasses can miss those of real films by about 2 eV either way. Silica's is 9.9 eV against a measured 8.9 (Afanas'ev and Stesmans, 2000), and MgO's barriers on GaN are 2.3 eV for holes and 0.1 for electrons, against a measured 1.2 and 2.8 (Supardan and colleagues, 2019)."], "quench_ps": 13.8, "partly_crystallised": false, "strongest_bragg_peak_of_the_cations": 0.18, "barriers_ev": {"electrons": 1.704, "holes": 0.895}, "r2scan_gap_at_one_k_point_ev": 2.394, "largest_force_left_ev_angstrom": 0.121, "structure_from_learned_potential": {"lattice_angstrom": [[9.567, 5.524, 0.0], [-9.567, 5.524, 0.0], [0.0, 0.0, 46.81]], "sites_fractional": [["Ga", 0.9952, 0.4961, 0.6009], ["Ga", 0.1684, 0.8361, 0.6], ["Ga", 0.9846, 0.9808, 0.602], ["Ga", 0.1609, 0.3263, 0.6], ["Ga", 0.3245, 0.6598, 0.5973], ["Ga", 0.3348, 0.1722, 0.5996], ["Ga", 0.4935, 0.4991, 0.6006], ["Ga", 0.6613, 0.8348, 0.5973], ["Ga", 0.4951, 0.9974, 0.5995], ["Ga", 0.6588, 0.3275, 0.5976], ["Ga", 0.8286, 0.6626, 0.591], ["Ga", 0.8303, 0.1657, 0.6007], ["N", 0.1584, 0.664, 0.5862], ["N", 0.3319, 0.0026, 0.5858], ["N", 0.1564, 0.1541, 0.5877], ["N", 0.3278, 0.4938, 0.5854], ["N", 0.4922, 0.8298, 0.5844], ["N", 0.4993, 0.3384, 0.5845], ["N", 0.6622, 0.6656, 0.5858], ["N", 0.831, 0.0, 0.5861], ["N", 0.6629, 0.1622, 0.5857], ["N", 0.8291, 0.4953, 0.5852], ["N", 0.9979, 0.828, 0.5849], ["N", 0.997, 0.3324, 0.5862], ["Ga", 0.1651, 0.6663, 0.5441], ["Ga", 0.3338, 0.0008, 0.5441], ["Ga", 0.1653, 0.1647, 0.545], ["Ga", 0.3325, 0.4987, 0.5438], ["Ga", 0.4986, 0.8334, 0.5433], ["Ga", 0.4996, 0.334, 0.5435], ["Ga", 0.6637, 0.666, 0.543], ["Ga", 0.8342, 0.0012, 0.5442], ["Ga", 0.6664, 0.1652, 0.5439], ["Ga", 0.8334, 0.4976, 0.5429], ["Ga", 0.0022, 0.8354, 0.543], ["Ga", 0.9999, 0.3332, 0.5444], ["N", 0.0, 0.5, 0.5302], ["N", 0.1667, 0.8333, 0.5302], ["N", 0.0, 0.0, 0.5302], ["N", 0.1667, 0.3333, 0.5302], ["N", 0.3333, 0.6667, 0.5302], ["N", 0.3333, 0.1667, 0.5302], ["N", 0.5, 0.5, 0.5302], ["N", 0.6667, 0.8333, 0.5302], ["N", 0.5, 0.0, 0.5302], ["N", 0.6667, 0.3333, 0.5302], ["N", 0.8333, 0.6667, 0.5302], ["N", 0.8333, 0.1667, 0.5302], ["Ga", 0.0, 0.5, 0.4884], ["Ga", 0.1667, 0.8333, 0.4884], ["Ga", 0.0, 0.0, 0.4884], ["Ga", 0.1667, 0.3333, 0.4884], ["Ga", 0.3333, 0.6667, 0.4884], ["Ga", 0.3333, 0.1667, 0.4884], ["Ga", 0.5, 0.5, 0.4884], ["Ga", 0.6667, 0.8333, 0.4884], ["Ga", 0.5, 0.0, 0.4884], ["Ga", 0.6667, 0.3333, 0.4884], ["Ga", 0.8333, 0.6667, 0.4884], ["Ga", 0.8333, 0.1667, 0.4884], ["N", 0.1667, 0.6667, 0.4748], ["N", 0.3333, 1.0, 0.4748], ["N", 0.1667, 0.1667, 0.4748], ["N", 0.3333, 0.5, 0.4748], ["N", 0.5, 0.8333, 0.4748], ["N", 0.5, 0.3333, 0.4748], ["N", 0.6667, 0.6667, 0.4748], ["N", 0.8333, 1.0, 0.4748], ["N", 0.6667, 0.1667, 0.4748], ["N", 0.8333, 0.5, 0.4748], ["N", 0.0, 0.8333, 0.4748], ["N", 1.0, 0.3333, 0.4748], ["Ga", 0.1667, 0.6667, 0.4329], ["Ga", 0.3333, 1.0, 0.4329], ["Ga", 0.1667, 0.1667, 0.4329], ["Ga", 0.3333, 0.5, 0.4329], ["Ga", 0.5, 0.8333, 0.4329], ["Ga", 0.5, 0.3333, 0.4329], ["Ga", 0.6667, 0.6667, 0.4329], ["Ga", 0.8333, 1.0, 0.4329], ["Ga", 0.6667, 0.1667, 0.4329], ["Ga", 0.8333, 0.5, 0.4329], ["Ga", 0.0, 0.8333, 0.4329], ["Ga", 1.0, 0.3333, 0.4329], ["N", 0.0, 0.5, 0.4193], ["N", 0.1667, 0.8333, 0.4193], ["N", 0.0, 0.0, 0.4193], ["N", 0.1667, 0.3333, 0.4193], ["N", 0.3333, 0.6667, 0.4193], ["N", 0.3333, 0.1667, 0.4193], ["N", 0.5, 0.5, 0.4193], ["N", 0.6667, 0.8333, 0.4193], ["N", 0.5, 0.0, 0.4193], ["N", 0.6667, 0.3333, 0.4193], ["N", 0.8333, 0.6667, 0.4193], ["N", 0.8333, 0.1667, 0.4193], ["Ga", 0.0, 0.5, 0.3775], ["Ga", 0.1667, 0.8333, 0.3775], ["Ga", 0.0, 0.0, 0.3775], ["Ga", 0.1667, 0.3333, 0.3775], ["Ga", 0.3333, 0.6667, 0.3775], ["Ga", 0.3333, 0.1667, 0.3775], ["Ga", 0.5, 0.5, 0.3775], ["Ga", 0.6667, 0.8333, 0.3775], ["Ga", 0.5, 0.0, 0.3775], ["Ga", 0.6667, 0.3333, 0.3775], ["Ga", 0.8333, 0.6667, 0.3775], ["Ga", 0.8333, 0.1667, 0.3775], ["N", 0.1667, 0.6667, 0.3638], ["N", 0.3333, 1.0, 0.3638], ["N", 0.1667, 0.1667, 0.3638], ["N", 0.3333, 0.5, 0.3638], ["N", 0.5, 0.8333, 0.3638], ["N", 0.5, 0.3333, 0.3638], ["N", 0.6667, 0.6667, 0.3638], ["N", 0.8333, 1.0, 0.3638], ["N", 0.6667, 0.1667, 0.3638], ["N", 0.8333, 0.5, 0.3638], ["N", 0.0, 0.8333, 0.3638], ["N", 1.0, 0.3333, 0.3638], ["H", 0.3333, 1.0, 0.342], ["H", 0.1667, 0.1667, 0.342], ["H", 0.3333, 0.5, 0.342], ["H", 0.5, 0.8333, 0.342], ["H", 0.6667, 0.6667, 0.342], ["H", 0.6667, 0.1667, 0.342], ["H", 0.8333, 0.5, 0.342], ["H", 0.0, 0.8333, 0.342], ["H", 1.0, 0.3333, 0.342], ["Ga", 0.005, 0.5007, 0.001], ["Ga", 0.1731, 0.8329, 0.9991], ["Ga", 0.0122, 0.999, 0.0048], ["Ga", 0.1668, 0.3317, 0.9996], ["Ga", 0.3409, 0.668, 0.9967], ["Ga", 0.339, 0.1773, 0.0004], ["Ga", 0.5059, 0.5019, 0.0025], ["Ga", 0.6781, 0.8366, 0.0018], ["Ga", 0.502, 0.0063, 0.9982], ["Ga", 0.6709, 0.3325, 0.9997], ["Ga", 0.838, 0.6667, 0.0004], ["Ga", 0.8373, 0.1615, 0.0015], ["N", 0.1747, 0.6668, 0.0129], ["N", 0.3366, 0.005, 0.0128], ["N", 0.1726, 0.1718, 0.0155], ["N", 0.3362, 0.5013, 0.013], ["N", 0.5076, 0.8386, 0.0112], ["N", 0.5094, 0.3367, 0.0144], ["N", 0.6745, 0.67, 0.0147], ["N", 0.8412, 0.9987, 0.0157], ["N", 0.6709, 0.1668, 0.0131], ["N", 0.8356, 0.4995, 0.0133], ["N", 0.0049, 0.8262, 0.0146], ["N", 0.0003, 0.3323, 0.0139], ["Ga", 0.1684, 0.6671, 0.0549], ["Ga", 0.3336, 0.0007, 0.0549], ["Ga", 0.1683, 0.1686, 0.0564], ["Ga", 0.3329, 0.5005, 0.055], ["Ga", 0.5002, 0.8338, 0.0545], ["Ga", 0.5012, 0.3333, 0.0559], ["Ga", 0.6681, 0.6673, 0.0562], ["Ga", 0.8339, 0.9999, 0.0567], ["Ga", 0.6668, 0.1665, 0.0553], ["Ga", 0.8333, 0.4997, 0.0555], ["Ga", 0.0006, 0.8313, 0.0561], ["Ga", 0.0004, 0.3332, 0.0556], ["N", 0.0, 0.5, 0.0692], ["N", 0.1667, 0.8333, 0.0692], ["N", 0.0, 0.0, 0.0692], ["N", 0.1667, 0.3333, 0.0692], ["N", 0.3333, 0.6667, 0.0692], ["N", 0.3333, 0.1667, 0.0692], ["N", 0.5, 0.5, 0.0692], ["N", 0.6667, 0.8333, 0.0692], ["N", 0.5, 0.0, 0.0692], ["N", 0.6667, 0.3333, 0.0692], ["N", 0.8333, 0.6667, 0.0692], ["N", 0.8333, 0.1667, 0.0692], ["Ga", 0.0, 0.5, 0.111], ["Ga", 0.1667, 0.8333, 0.111], ["Ga", 0.0, 0.0, 0.111], ["Ga", 0.1667, 0.3333, 0.111], ["Ga", 0.3333, 0.6667, 0.111], ["Ga", 0.3333, 0.1667, 0.111], ["Ga", 0.5, 0.5, 0.111], ["Ga", 0.6667, 0.8333, 0.111], ["Ga", 0.5, 0.0, 0.111], ["Ga", 0.6667, 0.3333, 0.111], ["Ga", 0.8333, 0.6667, 0.111], ["Ga", 0.8333, 0.1667, 0.111], ["N", 0.1667, 0.6667, 0.1246], ["N", 0.3333, 1.0, 0.1246], ["N", 0.1667, 0.1667, 0.1246], ["N", 0.3333, 0.5, 0.1246], ["N", 0.5, 0.8333, 0.1246], ["N", 0.5, 0.3333, 0.1246], ["N", 0.6667, 0.6667, 0.1246], ["N", 0.8333, 1.0, 0.1246], ["N", 0.6667, 0.1667, 0.1246], ["N", 0.8333, 0.5, 0.1246], ["N", 0.0, 0.8333, 0.1246], ["N", 1.0, 0.3333, 0.1246], ["Ga", 0.1667, 0.6667, 0.1664], ["Ga", 0.3333, 1.0, 0.1664], ["Ga", 0.1667, 0.1667, 0.1664], ["Ga", 0.3333, 0.5, 0.1664], ["Ga", 0.5, 0.8333, 0.1664], ["Ga", 0.5, 0.3333, 0.1664], ["Ga", 0.6667, 0.6667, 0.1664], ["Ga", 0.8333, 1.0, 0.1664], ["Ga", 0.6667, 0.1667, 0.1664], ["Ga", 0.8333, 0.5, 0.1664], ["Ga", 0.0, 0.8333, 0.1664], ["Ga", 1.0, 0.3333, 0.1664], ["N", 0.0, 0.5, 0.1801], ["N", 0.1667, 0.8333, 0.1801], ["N", 0.0, 0.0, 0.1801], ["N", 0.1667, 0.3333, 0.1801], ["N", 0.3333, 0.6667, 0.1801], ["N", 0.3333, 0.1667, 0.1801], ["N", 0.5, 0.5, 0.1801], ["N", 0.6667, 0.8333, 0.1801], ["N", 0.5, 0.0, 0.1801], ["N", 0.6667, 0.3333, 0.1801], ["N", 0.8333, 0.6667, 0.1801], ["N", 0.8333, 0.1667, 0.1801], ["Ga", 0.0, 0.5, 0.2219], ["Ga", 0.1667, 0.8333, 0.2219], ["Ga", 0.0, 0.0, 0.2219], ["Ga", 0.1667, 0.3333, 0.2219], ["Ga", 0.3333, 0.6667, 0.2219], ["Ga", 0.3333, 0.1667, 0.2219], ["Ga", 0.5, 0.5, 0.2219], ["Ga", 0.6667, 0.8333, 0.2219], ["Ga", 0.5, 0.0, 0.2219], ["Ga", 0.6667, 0.3333, 0.2219], ["Ga", 0.8333, 0.6667, 0.2219], ["Ga", 0.8333, 0.1667, 0.2219], ["N", 0.1667, 0.6667, 0.2356], ["N", 0.3333, 1.0, 0.2356], ["N", 0.1667, 0.1667, 0.2356], ["N", 0.3333, 0.5, 0.2356], ["N", 0.5, 0.8333, 0.2356], ["N", 0.5, 0.3333, 0.2356], ["N", 0.6667, 0.6667, 0.2356], ["N", 0.8333, 1.0, 0.2356], ["N", 0.6667, 0.1667, 0.2356], ["N", 0.8333, 0.5, 0.2356], ["N", 0.0, 0.8333, 0.2356], ["N", 1.0, 0.3333, 0.2356], ["H", 0.3333, 1.0, 0.2574], ["H", 0.1667, 0.1667, 0.2574], ["H", 0.3333, 0.5, 0.2574], ["H", 0.5, 0.8333, 0.2574], ["H", 0.6667, 0.6667, 0.2574], ["H", 0.6667, 0.1667, 0.2574], ["H", 0.8333, 0.5, 0.2574], ["H", 0.0, 0.8333, 0.2574], ["H", 1.0, 0.3333, 0.2574], ["O", 0.499, 0.5032, 0.6405], ["Pr", 0.8259, 0.4239, 0.8604], ["Pr", 0.0062, 0.6906, 0.6675], ["O", 0.3249, 0.2859, 0.8882], ["Pr", 0.347, 0.4213, 0.9326], ["O", 0.1519, 0.7078, 0.792], ["O", 0.0751, 0.1739, 0.7495], ["Al", 0.8191, 0.4884, 0.7868], ["O", 0.4811, 0.3053, 0.6885], ["O", 0.4126, 0.0939, 0.8525], ["Pr", 0.1744, 0.6694, 0.9274], ["O", 0.3646, 0.2272, 0.7854], ["O", 0.7019, 0.9393, 0.8829], ["O", 0.1612, 0.3196, 0.639], ["Pr", 0.5537, 0.7231, 0.8643], ["O", 0.0607, 0.6105, 0.8461], ["O", 0.8124, 0.9728, 0.6987], ["O", 0.6302, 0.8278, 0.6357], ["O", 0.5325, 0.5342, 0.9642], ["Al", 0.5221, 0.2248, 0.7775], ["Al", 0.0414, 0.711, 0.8185], ["O", 0.1367, 0.4677, 0.7518], ["O", 0.3459, 0.2224, 0.9626], ["O", 0.4684, 0.1774, 0.9109], ["Pr", 0.1534, 0.4999, 0.805], ["O", 0.3706, 0.7264, 0.7405], ["Al", 0.4527, 0.2409, 0.8768], ["O", 0.0252, 0.9875, 0.9662], ["O", 0.9202, 0.2682, 0.8786], ["Pr", 0.2909, 0.4847, 0.6714], ["O", 0.1787, 0.4567, 0.9081], ["Pr", 0.3046, 0.2216, 0.7291], ["O", 0.8883, 0.4005, 0.8062], ["O", 0.0824, 0.3163, 0.6986], ["Pr", 0.7219, 0.7572, 0.6712], ["O", 0.6916, 0.335, 0.9578], ["Al", 0.6734, 0.6664, 0.9462], ["O", 0.0647, 0.2643, 0.8114], ["O", 0.1648, 0.8573, 0.6387], ["Pr", 0.5582, 0.8804, 0.9296], ["O", 0.9156, 0.7488, 0.7086], ["O", 0.5974, 0.6698, 0.9136], ["O", 0.477, 0.8837, 0.8332], ["Pr", 0.3419, 0.0467, 0.6689], ["O", 0.8124, 0.6372, 0.9579], ["Al", 0.3175, 0.5459, 0.7455], ["O", 0.0981, 0.8734, 0.8335], ["Pr", 0.2689, 0.8446, 0.862], ["O", 0.0795, 0.0938, 0.8526], ["Pr", 0.1297, 0.0686, 0.8042], ["Pr", 0.2196, 0.0338, 0.935], ["Al", 0.0376, 0.3029, 0.7351], ["O", 0.1134, 0.9354, 0.759], ["O", 0.6629, 0.3248, 0.6372], ["O", 0.8866, 0.9257, 0.7962], ["Pr", 0.508, 0.8133, 0.7849], ["O", 0.3389, 0.5157, 0.841], ["O", 0.4463, 0.9751, 0.7062], ["Al", 0.8931, 0.0026, 0.9505], ["O", 0.6998, 0.1599, 0.8476], ["O", 0.1501, 0.3348, 0.9609], ["Pr", 0.9182, 0.9313, 0.7406], ["O", 0.5565, 0.1048, 0.7955], ["O", 0.9221, 0.9078, 0.6394], ["O", 0.541, 0.2284, 0.7407], ["O", 0.3847, 0.7815, 0.8968], ["O", 0.3864, 0.2179, 0.6368], ["Al", 0.8114, 0.3237, 0.653], ["Al", 0.3714, 0.7951, 0.7066], ["O", 0.9584, 0.4847, 0.6403], ["Pr", 0.7016, 0.4345, 0.7156], ["O", 0.4748, 0.756, 0.6836], ["O", 0.7219, 0.5439, 0.6702], ["O", 0.7807, 0.7547, 0.8524], ["Pr", 0.151, 0.3166, 0.8651], ["O", 0.7286, 0.8393, 0.9603], ["Al", 0.7535, 0.1151, 0.8796], ["O", 0.185, 0.836, 0.96], ["Al", 0.4748, 0.8145, 0.6481], ["O", 0.8767, 0.5421, 0.7524], ["Al", 0.5885, 0.1835, 0.9354], ["O", 0.477, 0.9685, 0.6389], ["O", 0.1929, 0.7208, 0.697], ["Al", 0.5341, 0.068, 0.8323], ["O", 0.5082, 0.0352, 0.9585], ["Pr", 0.0967, 0.73, 0.744], ["O", 0.9643, 0.0596, 0.9167], ["O", 0.8349, 0.1864, 0.64], ["Al", 0.8357, 0.4981, 0.9453], ["Al", 0.7978, 0.7673, 0.815], ["O", 0.6956, 0.1435, 0.9135], ["O", 0.6174, 0.6992, 0.8089], ["Pr", 0.9627, 0.9096, 0.8785], ["Pr", 0.0061, 0.125, 0.6675], ["O", 0.3252, 0.6619, 0.6365], ["O", 0.8828, 0.4912, 0.9102], ["O", 0.3578, 0.6854, 0.9572], ["O", 0.3761, 0.5528, 0.7807], ["Pr", 0.8362, 0.1611, 0.7933], ["O", 0.8654, 0.6481, 0.807], ["O", 0.1405, 0.8536, 0.8993], ["O", 0.8364, 0.117, 0.9632], ["O", 0.985, 0.5034, 0.9614], ["Pr", 0.9619, 0.3025, 0.9295], ["Pr", 0.4773, 0.4519, 0.8122], ["O", 0.6384, 0.3986, 0.7889], ["O", 0.167, 0.0749, 0.694], ["O", 0.865, 0.242, 0.7473], ["O", 0.6924, 0.9617, 0.7598], ["Pr", 0.6863, 0.0885, 0.7166], ["Al", 0.5493, 0.3818, 0.6545], ["O", 0.3685, 0.4647, 0.7205], ["O", 0.778, 0.3067, 0.6899], ["O", 0.5918, 0.3818, 0.8581]]}, "structure_after_r2scan": {"lattice_angstrom": [[9.567, 5.524, 0.0], [-9.567, 5.524, 0.0], [0.0, 0.0, 46.81]], "sites_fractional": [["Ga", 0.9949, 0.4966, 0.6013], ["Ga", 0.1675, 0.8365, 0.6007], ["Ga", 0.984, 0.981, 0.6025], ["Ga", 0.1607, 0.3259, 0.6006], ["Ga", 0.3237, 0.6587, 0.5979], ["Ga", 0.3346, 0.1714, 0.5999], ["Ga", 0.4926, 0.4982, 0.6008], ["Ga", 0.6602, 0.8344, 0.5981], ["Ga", 0.4935, 0.996, 0.6002], ["Ga", 0.6579, 0.327, 0.598], ["Ga", 0.8281, 0.6626, 0.5918], ["Ga", 0.8298, 0.1658, 0.6011], ["N", 0.1583, 0.6645, 0.5865], ["N", 0.3312, 0.0017, 0.5858], ["N", 0.1563, 0.1542, 0.5877], ["N", 0.3271, 0.4933, 0.5855], ["N", 0.4913, 0.829, 0.5847], ["N", 0.4992, 0.3382, 0.5845], ["N", 0.6615, 0.6656, 0.5859], ["N", 0.8299, 0.9997, 0.5864], ["N", 0.6617, 0.1615, 0.586], ["N", 0.8285, 0.4951, 0.5853], ["N", 0.9972, 0.8284, 0.5851], ["N", 0.997, 0.3328, 0.5864], ["Ga", 0.1651, 0.6665, 0.5446], ["Ga", 0.3337, 0.0007, 0.5444], ["Ga", 0.1651, 0.1647, 0.5453], ["Ga", 0.3323, 0.4986, 0.5441], ["Ga", 0.4984, 0.8334, 0.5437], ["Ga", 0.4997, 0.3341, 0.5437], ["Ga", 0.6637, 0.6661, 0.5434], ["Ga", 0.834, 0.0012, 0.5446], ["Ga", 0.666, 0.1649, 0.5444], ["Ga", 0.8333, 0.4977, 0.5432], ["Ga", 0.0021, 0.8354, 0.5434], ["Ga", 1.0, 0.3333, 0.5447], ["N", 0.0, 0.5, 0.5302], ["N", 0.1667, 0.8333, 0.5302], ["N", 0.0, 0.0, 0.5302], ["N", 0.1667, 0.3333, 0.5302], ["N", 0.3333, 0.6667, 0.5302], ["N", 0.3333, 0.1667, 0.5302], ["N", 0.5, 0.5, 0.5302], ["N", 0.6667, 0.8333, 0.5302], ["N", 0.5, 0.0, 0.5302], ["N", 0.6667, 0.3333, 0.5302], ["N", 0.8333, 0.6667, 0.5302], ["N", 0.8333, 0.1667, 0.5302], ["Ga", 0.0, 0.5, 0.4884], ["Ga", 0.1667, 0.8333, 0.4884], ["Ga", 0.0, 0.0, 0.4884], ["Ga", 0.1667, 0.3333, 0.4884], ["Ga", 0.3333, 0.6667, 0.4884], ["Ga", 0.3333, 0.1667, 0.4884], ["Ga", 0.5, 0.5, 0.4884], ["Ga", 0.6667, 0.8333, 0.4884], ["Ga", 0.5, 0.0, 0.4884], ["Ga", 0.6667, 0.3333, 0.4884], ["Ga", 0.8333, 0.6667, 0.4884], ["Ga", 0.8333, 0.1667, 0.4884], ["N", 0.1667, 0.6667, 0.4748], ["N", 0.3333, 1.0, 0.4748], ["N", 0.1667, 0.1667, 0.4748], ["N", 0.3333, 0.5, 0.4748], ["N", 0.5, 0.8333, 0.4748], ["N", 0.5, 0.3333, 0.4748], ["N", 0.6667, 0.6667, 0.4748], ["N", 0.8333, 1.0, 0.4748], ["N", 0.6667, 0.1667, 0.4748], ["N", 0.8333, 0.5, 0.4748], ["N", 0.0, 0.8333, 0.4748], ["N", 1.0, 0.3333, 0.4748], ["Ga", 0.1667, 0.6667, 0.4329], ["Ga", 0.3333, 1.0, 0.4329], ["Ga", 0.1667, 0.1667, 0.4329], ["Ga", 0.3333, 0.5, 0.4329], ["Ga", 0.5, 0.8333, 0.4329], ["Ga", 0.5, 0.3333, 0.4329], ["Ga", 0.6667, 0.6667, 0.4329], ["Ga", 0.8333, 1.0, 0.4329], ["Ga", 0.6667, 0.1667, 0.4329], ["Ga", 0.8333, 0.5, 0.4329], ["Ga", 0.0, 0.8333, 0.4329], ["Ga", 1.0, 0.3333, 0.4329], ["N", 0.0, 0.5, 0.4193], ["N", 0.1667, 0.8333, 0.4193], ["N", 0.0, 0.0, 0.4193], ["N", 0.1667, 0.3333, 0.4193], ["N", 0.3333, 0.6667, 0.4193], ["N", 0.3333, 0.1667, 0.4193], ["N", 0.5, 0.5, 0.4193], ["N", 0.6667, 0.8333, 0.4193], ["N", 0.5, 0.0, 0.4193], ["N", 0.6667, 0.3333, 0.4193], ["N", 0.8333, 0.6667, 0.4193], ["N", 0.8333, 0.1667, 0.4193], ["Ga", 0.0, 0.5, 0.3775], ["Ga", 0.1667, 0.8333, 0.3775], ["Ga", 0.0, 0.0, 0.3775], ["Ga", 0.1667, 0.3333, 0.3775], ["Ga", 0.3333, 0.6667, 0.3775], ["Ga", 0.3333, 0.1667, 0.3775], ["Ga", 0.5, 0.5, 0.3775], ["Ga", 0.6667, 0.8333, 0.3775], ["Ga", 0.5, 0.0, 0.3775], ["Ga", 0.6667, 0.3333, 0.3775], ["Ga", 0.8333, 0.6667, 0.3775], ["Ga", 0.8333, 0.1667, 0.3775], ["N", 0.1667, 0.6667, 0.3638], ["N", 0.3333, 1.0, 0.3638], ["N", 0.1667, 0.1667, 0.3638], ["N", 0.3333, 0.5, 0.3638], ["N", 0.5, 0.8333, 0.3638], ["N", 0.5, 0.3333, 0.3638], ["N", 0.6667, 0.6667, 0.3638], ["N", 0.8333, 1.0, 0.3638], ["N", 0.6667, 0.1667, 0.3638], ["N", 0.8333, 0.5, 0.3638], ["N", 0.0, 0.8333, 0.3638], ["N", 1.0, 0.3333, 0.3638], ["H", 0.3333, 1.0, 0.342], ["H", 0.1667, 0.1667, 0.342], ["H", 0.3333, 0.5, 0.342], ["H", 0.5, 0.8333, 0.342], ["H", 0.6667, 0.6667, 0.342], ["H", 0.6667, 0.1667, 0.342], ["H", 0.8333, 0.5, 0.342], ["H", 0.0, 0.8333, 0.342], ["H", 1.0, 0.3333, 0.342], ["Ga", 0.0054, 0.5027, 0.0005], ["Ga", 0.1737, 0.8361, 0.9982], ["Ga", 0.0116, 0.0005, 0.0047], ["Ga", 0.1664, 0.3329, 0.9991], ["Ga", 0.3407, 0.6694, 0.9961], ["Ga", 0.3385, 0.1791, 0.9995], ["Ga", 0.5055, 0.5033, 0.002], ["Ga", 0.6774, 0.8384, 0.0013], ["Ga", 0.5027, 0.0074, 0.9982], ["Ga", 0.6708, 0.334, 0.9993], ["Ga", 0.8377, 0.6688, 0.9999], ["Ga", 0.8381, 0.1635, 0.0008], ["N", 0.1748, 0.6693, 0.0125], ["N", 0.3373, 0.0071, 0.0127], ["N", 0.1725, 0.173, 0.0154], ["N", 0.3363, 0.5027, 0.013], ["N", 0.5076, 0.8394, 0.0114], ["N", 0.5096, 0.3383, 0.0141], ["N", 0.6749, 0.6721, 0.0144], ["N", 0.8405, 0.0001, 0.0154], ["N", 0.672, 0.1691, 0.013], ["N", 0.8357, 0.5017, 0.013], ["N", 0.0049, 0.8275, 0.0144], ["N", 0.0004, 0.3345, 0.0138], ["Ga", 0.1685, 0.6675, 0.0545], ["Ga", 0.3336, 0.0011, 0.0545], ["Ga", 0.1685, 0.1689, 0.0561], ["Ga", 0.3328, 0.5007, 0.0547], ["Ga", 0.5001, 0.8339, 0.0543], ["Ga", 0.5011, 0.3334, 0.0555], ["Ga", 0.6682, 0.6676, 0.0559], ["Ga", 0.8338, 0.0001, 0.0564], ["Ga", 0.667, 0.1668, 0.055], ["Ga", 0.8333, 0.5, 0.0551], ["Ga", 0.0007, 0.8313, 0.0558], ["Ga", 0.0004, 0.3335, 0.0553], ["N", 0.0, 0.5, 0.0692], ["N", 0.1667, 0.8333, 0.0692], ["N", 0.0, 0.0, 0.0692], ["N", 0.1667, 0.3333, 0.0692], ["N", 0.3333, 0.6667, 0.0692], ["N", 0.3333, 0.1667, 0.0692], ["N", 0.5, 0.5, 0.0692], ["N", 0.6667, 0.8333, 0.0692], ["N", 0.5, 0.0, 0.0692], ["N", 0.6667, 0.3333, 0.0692], ["N", 0.8333, 0.6667, 0.0692], ["N", 0.8333, 0.1667, 0.0692], ["Ga", 0.0, 0.5, 0.111], ["Ga", 0.1667, 0.8333, 0.111], ["Ga", 0.0, 0.0, 0.111], ["Ga", 0.1667, 0.3333, 0.111], ["Ga", 0.3333, 0.6667, 0.111], ["Ga", 0.3333, 0.1667, 0.111], ["Ga", 0.5, 0.5, 0.111], ["Ga", 0.6667, 0.8333, 0.111], ["Ga", 0.5, 0.0, 0.111], ["Ga", 0.6667, 0.3333, 0.111], ["Ga", 0.8333, 0.6667, 0.111], ["Ga", 0.8333, 0.1667, 0.111], ["N", 0.1667, 0.6667, 0.1246], ["N", 0.3333, 1.0, 0.1246], ["N", 0.1667, 0.1667, 0.1246], ["N", 0.3333, 0.5, 0.1246], ["N", 0.5, 0.8333, 0.1246], ["N", 0.5, 0.3333, 0.1246], ["N", 0.6667, 0.6667, 0.1246], ["N", 0.8333, 1.0, 0.1246], ["N", 0.6667, 0.1667, 0.1246], ["N", 0.8333, 0.5, 0.1246], ["N", 0.0, 0.8333, 0.1246], ["N", 1.0, 0.3333, 0.1246], ["Ga", 0.1667, 0.6667, 0.1664], ["Ga", 0.3333, 1.0, 0.1664], ["Ga", 0.1667, 0.1667, 0.1664], ["Ga", 0.3333, 0.5, 0.1664], ["Ga", 0.5, 0.8333, 0.1664], ["Ga", 0.5, 0.3333, 0.1664], ["Ga", 0.6667, 0.6667, 0.1664], ["Ga", 0.8333, 1.0, 0.1664], ["Ga", 0.6667, 0.1667, 0.1664], ["Ga", 0.8333, 0.5, 0.1664], ["Ga", 0.0, 0.8333, 0.1664], ["Ga", 1.0, 0.3333, 0.1664], ["N", 0.0, 0.5, 0.1801], ["N", 0.1667, 0.8333, 0.1801], ["N", 0.0, 0.0, 0.1801], ["N", 0.1667, 0.3333, 0.1801], ["N", 0.3333, 0.6667, 0.1801], ["N", 0.3333, 0.1667, 0.1801], ["N", 0.5, 0.5, 0.1801], ["N", 0.6667, 0.8333, 0.1801], ["N", 0.5, 0.0, 0.1801], ["N", 0.6667, 0.3333, 0.1801], ["N", 0.8333, 0.6667, 0.1801], ["N", 0.8333, 0.1667, 0.1801], ["Ga", 0.0, 0.5, 0.2219], ["Ga", 0.1667, 0.8333, 0.2219], ["Ga", 0.0, 0.0, 0.2219], ["Ga", 0.1667, 0.3333, 0.2219], ["Ga", 0.3333, 0.6667, 0.2219], ["Ga", 0.3333, 0.1667, 0.2219], ["Ga", 0.5, 0.5, 0.2219], ["Ga", 0.6667, 0.8333, 0.2219], ["Ga", 0.5, 0.0, 0.2219], ["Ga", 0.6667, 0.3333, 0.2219], ["Ga", 0.8333, 0.6667, 0.2219], ["Ga", 0.8333, 0.1667, 0.2219], ["N", 0.1667, 0.6667, 0.2356], ["N", 0.3333, 1.0, 0.2356], ["N", 0.1667, 0.1667, 0.2356], ["N", 0.3333, 0.5, 0.2356], ["N", 0.5, 0.8333, 0.2356], ["N", 0.5, 0.3333, 0.2356], ["N", 0.6667, 0.6667, 0.2356], ["N", 0.8333, 1.0, 0.2356], ["N", 0.6667, 0.1667, 0.2356], ["N", 0.8333, 0.5, 0.2356], ["N", 0.0, 0.8333, 0.2356], ["N", 1.0, 0.3333, 0.2356], ["H", 0.3333, 1.0, 0.2574], ["H", 0.1667, 0.1667, 0.2574], ["H", 0.3333, 0.5, 0.2574], ["H", 0.5, 0.8333, 0.2574], ["H", 0.6667, 0.6667, 0.2574], ["H", 0.6667, 0.1667, 0.2574], ["H", 0.8333, 0.5, 0.2574], ["H", 0.0, 0.8333, 0.2574], ["H", 1.0, 0.3333, 0.2574], ["O", 0.4968, 0.5006, 0.6405], ["Pr", 0.8235, 0.422, 0.8601], ["Pr", 0.0041, 0.6906, 0.6687], ["O", 0.3222, 0.2858, 0.8908], ["Pr", 0.3444, 0.4259, 0.9324], ["O", 0.1469, 0.7092, 0.7915], ["O", 0.0725, 0.1786, 0.7501], ["Al", 0.8129, 0.4926, 0.7868], ["O", 0.4739, 0.306, 0.6887], ["O", 0.409, 0.0951, 0.8529], ["Pr", 0.1752, 0.6754, 0.9265], ["O", 0.3585, 0.2338, 0.7857], ["O", 0.696, 0.9425, 0.8841], ["O", 0.1614, 0.3162, 0.6393], ["Pr", 0.5501, 0.7276, 0.8638], ["O", 0.0598, 0.6155, 0.8458], ["O", 0.811, 0.9773, 0.6989], ["O", 0.6267, 0.8251, 0.6363], ["O", 0.5306, 0.5388, 0.964], ["Al", 0.5162, 0.2302, 0.7782], ["Al", 0.0377, 0.7138, 0.8181], ["O", 0.1327, 0.4721, 0.7524], ["O", 0.3451, 0.2263, 0.962], ["O", 0.4614, 0.1694, 0.9115], ["Pr", 0.148, 0.5012, 0.8053], ["O", 0.3661, 0.7317, 0.7413], ["Al", 0.449, 0.2404, 0.878], ["O", 0.0219, 0.9879, 0.9664], ["O", 0.9196, 0.2686, 0.8787], ["Pr", 0.2983, 0.481, 0.672], ["O", 0.1759, 0.461, 0.9083], ["Pr", 0.3019, 0.2253, 0.7299], ["O", 0.8827, 0.4041, 0.806], ["O", 0.0848, 0.3225, 0.6988], ["Pr", 0.7269, 0.7633, 0.6723], ["O", 0.6899, 0.3374, 0.9576], ["Al", 0.6692, 0.6692, 0.9453], ["O", 0.0556, 0.2649, 0.8124], ["O", 0.161, 0.8586, 0.6393], ["Pr", 0.5555, 0.8818, 0.9285], ["O", 0.9103, 0.757, 0.708], ["O", 0.5876, 0.6691, 0.9132], ["O", 0.4752, 0.8877, 0.8329], ["Pr", 0.3358, 0.0444, 0.6697], ["O", 0.8091, 0.6394, 0.957], ["Al", 0.3133, 0.5509, 0.7463], ["O", 0.095, 0.8769, 0.8327], ["Pr", 0.2654, 0.8484, 0.861], ["O", 0.0928, 0.102, 0.8522], ["Pr", 0.1232, 0.0745, 0.8034], ["Pr", 0.2099, 0.0373, 0.934], ["Al", 0.0364, 0.3082, 0.7353], ["O", 0.1152, 0.942, 0.7584], ["O", 0.6645, 0.3271, 0.6375], ["O", 0.8817, 0.925, 0.795], ["Pr", 0.5031, 0.8161, 0.7855], ["O", 0.3312, 0.5156, 0.8416], ["O", 0.4497, 0.9782, 0.7049], ["Al", 0.8936, 0.005, 0.9496], ["O", 0.6979, 0.1635, 0.8478], ["O", 0.1477, 0.3376, 0.9608], ["Pr", 0.9169, 0.9373, 0.7412], ["O", 0.5554, 0.1118, 0.7958], ["O", 0.9205, 0.911, 0.6399], ["O", 0.5302, 0.231, 0.7413], ["O", 0.3777, 0.783, 0.8961], ["O", 0.3898, 0.2156, 0.6368], ["Al", 0.8119, 0.3248, 0.6534], ["Al", 0.3694, 0.7983, 0.707], ["O", 0.9567, 0.488, 0.6406], ["Pr", 0.6981, 0.4284, 0.7158], ["O", 0.4685, 0.7499, 0.6844], ["O", 0.7192, 0.5437, 0.6711], ["O", 0.778, 0.7624, 0.8522], ["Pr", 0.1511, 0.3194, 0.866], ["O", 0.7256, 0.843, 0.9592], ["Al", 0.7516, 0.1181, 0.8799], ["O", 0.1858, 0.8441, 0.9594], ["Al", 0.4712, 0.8104, 0.649], ["O", 0.8681, 0.5471, 0.7522], ["Al", 0.586, 0.1828, 0.9357], ["O", 0.47, 0.9627, 0.6392], ["O", 0.1907, 0.7307, 0.6979], ["Al", 0.5319, 0.0724, 0.8326], ["O", 0.5143, 0.0355, 0.9589], ["Pr", 0.0917, 0.7328, 0.7446], ["O", 0.9729, 0.0555, 0.9162], ["O", 0.8366, 0.1885, 0.6402], ["Al", 0.8341, 0.5006, 0.9447], ["Al", 0.793, 0.7695, 0.8149], ["O", 0.6973, 0.1495, 0.9138], ["O", 0.6122, 0.7026, 0.8093], ["Pr", 0.9697, 0.9129, 0.877], ["Pr", 0.007, 0.1279, 0.6686], ["O", 0.3236, 0.6562, 0.6371], ["O", 0.8832, 0.4901, 0.91], ["O", 0.3568, 0.6877, 0.9569], ["O", 0.3703, 0.5585, 0.7814], ["Pr", 0.8306, 0.1683, 0.7929], ["O", 0.8607, 0.6506, 0.8073], ["O", 0.136, 0.8546, 0.8988], ["O", 0.8426, 0.1229, 0.9625], ["O", 0.9843, 0.5062, 0.9609], ["Pr", 0.96, 0.3102, 0.9291], ["Pr", 0.4693, 0.4566, 0.8117], ["O", 0.6325, 0.4037, 0.7894], ["O", 0.1654, 0.0795, 0.6935], ["O", 0.8631, 0.2491, 0.7467], ["O", 0.6899, 0.9652, 0.7598], ["Pr", 0.6875, 0.0858, 0.7169], ["Al", 0.5487, 0.3811, 0.6551], ["O", 0.3643, 0.4669, 0.7218], ["O", 0.7772, 0.3055, 0.6901], ["O", 0.5901, 0.3815, 0.8598]]}, "definitions": "The barrier for holes is the channel's valence edge less the insulator's, and that for electrons is the insulator's conduction edge less the channel's. By our own rule, the glass's valence edge passes over one filled level for every 20 anions, which in oxides usually puts it 0.2 to 0.7 eV under the highest, and with nitrogen can put it further. Its conduction edge passes over up to as many empty levels that are spread over fewer than ten atoms.", "run_times": ["r²SCAN and HSE06 on the channel's crystal in our DFT code (4 atoms): 11 s on 16 vCPUs (Intel Xeon).", "melt, quench and vibrations of the glass with PET-MAD, 6 runs (100 atoms): 1,958 to 5,308 s each on 4 vCPUs (AMD EPYC).", "r²SCAN relaxation of the glass in our DFT code, 6 runs (100 atoms): 185 to 759 s each on 16 vCPUs (AMD EPYC, Intel Xeon).", "levels of the glass in our DFT code, once with HSE06 and twice with dielectric-dependent PBE0, 6 runs (100 atoms): 222 to 476 s each on 16 vCPUs (AMD EPYC, Intel Xeon).", "melt and quench of the insulator on the channel with PET-MAD, 10 runs (282 atoms): 1,151 to 1,733 s each on 16 vCPUs (AMD EPYC).", "r²SCAN relaxation of the stack in our DFT code, 10 runs (372 atoms): 466 to 1,408 s each on 16 vCPUs (AMD EPYC, Intel Xeon)."]}